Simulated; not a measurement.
{"formula": "C16H6O8Pb2", "space_group": "C2/m", "property": "point defect", "of": {"defect": "Cl on O's site", "site": ["O", "8j", 0.2047, 0.1908, 0.7917]}, "method": {"name": "r²SCAN+rVV10 supercell at one k-point, searched from several starting structures in PBEsol, relaxed in VASP, given its energies by single points in our DFT code, corrected for its size, and set against HSE06's band edges", "program": "VASP 6.6.1 for the supercells' structures, with our DFT code for their energies, our DFT code for the band edges and the permittivity, and pydefect 0.10.1 for the correction", "known_error": "Twenty donors' levels were 0.15 eV from measured ones on average, but the seven deeper than 0.1 eV were 0.4 off and the worst 1.4; formation energies were 0.5 eV off for Schottky and Frenkel pairs, nearly all in halides, and a like calculation of neutral oxygen vacancies was 0.8 eV off. All those tests but the oxygen vacancies' had VASP's energies for the supercells, and not our DFT code's. The cells weren't relaxed again in our DFT code, which would usually change the energies only slightly. A capture's relaxation and emission peak are more sensitive to that."}, "notes": ["Charges from +1 to −1 were calculated, in a supercell of 96 atoms whose images lie 9.5 Å apart. There, at one mean-value k-point, away from Γ, VASP relaxed eleven defect structures with PBEsol, and then, with r²SCAN+rVV10, the best at each charge that the defect held. A relaxation stops, often at its first step in the second functional, once it is predicted to gain under 4 meV more in the first or 8 meV in the second, and that gain is counted. One that runs out of steps may have up to 50 meV left. The size correction (after Kumagai and Oba) uses a static permittivity of 5.8 to 9.5 by axis. Of two sites it is on the one that is lowest at a charge of +1, by 0.24 eV in PBEsol. Its other charges were started only there, and on another site its levels may differ.", "The remaining notes are on the crystal's structure and ground state.", "The gap in r²SCAN+rVV10 is typically 20 to 30% too narrow, by our tests."], "caution": "Some of these results are doubtful; see the notes after them.", "structure": {"cell": {"a": 9.13, "b": 18.686, "c": 4.608, "beta": 117.89}, "sites": [["Pb", "4g", 0, 0.2254, 0], ["H", "4i", 0.113, 0, 0.396], ["H", "8j", 0.0911, 0.3847, 0.7246], ["C", "4i", 0.1986, 0, 0.6556], ["C", "4i", 0.4344, 0, 0.3263], ["C", "8j", 0.1305, 0.4361, 0.8449], ["C", "8j", 0.1889, 0.1323, 0.6407], ["C", "8j", 0.2466, 0.4358, 0.1757], ["O", "8j", 0.1202, 0.1274, 0.3308], ["O", "8j", 0.2047, 0.1908, 0.7917]], "relaxed_in": "r²SCAN+rVV10", "starting_structure": "a measured one from the Crystallography Open Database"}, "values": {"host_band_gap_eV": 3.25, "stable_charges": [1, 0], "further_charges_may_be_stable": true, "transition_levels": [{"charges": "+1/0", "above_valence_band_eV": 2.12, "below_conduction_band_eV": 1.13}], "formation_energy_with_fermi_level_at_valence_band_top_eV": {"+1": 0.85, "0": 2.97, "-1": 6.92}, "formation_energy_with_fermi_level_in_mid_gap_eV": 2.48, "growth_for_these_energies": {"chemical_potentials_from_elements_at_0_K_eV": {"Cl": -2.01, "O": -2.38}, "in_equilibrium_with": ["the phases into which the crystal would decompose, in its place", "elemental C", "solid H₂O from the Materials Project", "solid PbCO₃ from the Materials Project", "solid Pb₃(CO₃)₂(OH)₂ from our own calculations", "solid Pb(OH)Cl from the Materials Project"]}, "unpaired_electrons": {"+1": 0, "0": 1}, "capture_of_a_carrier": {"charge_before": 0, "captures": "hole", "zero_phonon_line_eV": 2.12, "relaxation_energy_eV": 0.51, "mean_phonon_energy_meV": 114, "huang_rhys_factor": null, "classical_barrier_to_nonradiative_capture_eV": null, "emission_peak_if_radiative_eV": 1.61, "emission_width_at_300_K_eV": 0.58}}, "ground_state": {"method": "r²SCAN+rVV10", "program": "our DFT code", "energy_above_hull_meV_per_atom": 172, "magnetic_order": "none"}, "notes_on_the_results": {"notes": ["Aligned by the mean electrostatic potential, HSE06's valence-band top lies 0.25 eV below r²SCAN+rVV10's, and its conduction-band bottom 0.36 eV above r²SCAN+rVV10's, whose gap is 2.64 eV with the supercell's settings. These values leave out spin–orbit coupling, which hardly changes the ground state's gap. Unless it is said below, a deep level stays put while those edges move, so its depth changes by that edge's shift.", "The formation energies and levels are from single points in our DFT code with r²SCAN+rVV10, at the same k-point, on the structures that VASP relaxed: the perfect cell's and the defect's at charges of +1, 0 and −1. The elements' energies are our DFT code's too, as the chemical potentials are. The structures, the spins, the orbitals that decide which states count and the relaxation that follows a capture are VASP's. So are r²SCAN's own gap and band edges above.", "At a charge of +1, it has 1 C at 1.76 Å, where O had 1 C at 1.27 Å, and lies 0.3 Å off the site. At a charge of 0, with one unpaired electron and 67% of the atoms' spin on four C and one O, it has 1 C at 1.78 Å, where O had 1 C at 1.27 Å, and lies 0.3 Å off the site.", "By these energies the crystal can't form from H₂ and O₂ at 1000 K and 1 bar (−0.71 eV for H and −1.10 eV for O), so, of the growths that its competing phases allow, the one that needs the least of those gases is taken, whether or not it is the best. These energies put the crystal 172 meV per atom above its competing phases of other formulas, so it is taken as level with them, which narrows the chemical potentials' range or fixes them.", "At a charge of 0 the defect can capture a hole from the valence-band top, which frees 2.12 eV. The atoms then move, by 2.8 amu^½ Å in mass-weighted distance, and give 0.51 eV to phonons, so the emission peaks at 1.61 eV. Of that relaxation, 0.20 eV is the correction for the cell's size, mostly for the ions' polarisation beyond it. The motion and its forces are only those within the cell. By the forces that set off that motion, the phonons' mean energy is 114 meV. That makes the band 0.57 eV wide at half its height in the cold, and 0.58 eV at 300 K. The classical barrier to capture and the Huang–Rhys factor are too sensitive to the small forces that were left on the initial structure to be given. Any error in HSE06's gap passes into these energies. Stiff modes rule the phonons' mean energy, and far softer ones the atoms' motion, so a Huang–Rhys factor made from that energy couldn't be trusted. In our tests in GaN, this method's emission peaks were 0.15 to 0.9 eV too low.", "At a charge of −1 the extra electrons spread widely from each of the search's usual starting structures that settled in PBEsol, whose conduction band lies too low. So three distorted starting structures were relaxed again at a k-point where that band lies 0.08 eV higher. None gave a settled structure with those electrons localised in the gap. A DX centre isn't ruled out.", "No growth is in equilibrium with so unstable a crystal. Its own atoms' chemical potentials are on average 0.17 eV higher than those that are used, and one element's may be many times that, which would shift the formation energies, but not the levels. The supercell's shape and volume were held, and the strain around this Cl reaches its images, so the formation energies may be too high or too low.", "At a charge of −1, where it isn't stable, the last carriers may be the band's own, which only so small a cell holds near the defect. Only the nearest neighbours are listed, so longer bonds may be left out. In such a compound of Pb, HSE06's gap may be too wide as well as too narrow, and the levels' depths err with it. The edges' error also passes into the formation energies of charged states, and of those with a shallow or localised carrier."]}, "run_times": {"this_property": ["Our DFT code, r²SCAN single point (32 atoms, 36 k-points): 16 s on 4 vCPUs (AMD EPYC).", "Our DFT code, r²SCAN single point (32 atoms, 120 k-points): 10 s on 16 vCPUs (AMD EPYC).", "Our DFT code, r²SCAN single point with band energies, 3 runs (32 atoms, 36 k-points): from 9 s (bands at 33 k-points) to 14 s (bands at 99 k-points) on 16 vCPUs (AMD EPYC), summing to 32 s.", "Our DFT code, HSE06 single point with band energies (32 atoms, 36 k-points, bands at 1 k-point): 2.1 min on 16 vCPUs (AMD EPYC).", "Our DFT code, r²SCAN single point with band energies (32 atoms, 63 k-points, bands at 4 k-points): 6 s on 16 vCPUs (AMD EPYC).", "Our DFT code, r²SCAN DFPT Γ-point phonons, permittivity and Born charges with their ground state (32 atoms, 54 k-points, further k-points of its own for the field's response): 73 s on 16 vCPUs (AMD EPYC).", "pydefect, finite-size charge corrections, 12 runs: 2 to 3 s each on 4 vCPUs, summing to 27 s.", "Our DFT code, r²SCAN+rVV10 single point, 4 runs (96 atoms, 1 k-point): from 52 s (charged cell) to 99 s (spin-polarised) on 4 vCPUs (Intel Xeon), summing to 4.5 min.", "Our DFT code, r²SCAN+rVV10 single point with band energies (32 atoms, 63 k-points, bands at 4 k-points): 65 s on 4 vCPUs (Intel Xeon).", "Its runs, timed or not, include those on the perfect crystal, and any on an element, but not those behind its hull of competing phases."]}}